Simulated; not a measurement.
{"series": "Knocking S, kicked with any ligands of its own, off a monolayer of MoS₂, along the normal, after a modification (added Cl)", "what_changes": "the coverage, and with it the site", "about": "These values are gathered from the members' own records, and the series may have further members that aren't given here. A pair of members is compared in the methods that have both. The methods disagree on it if two put it in opposite orders, each by more than any stated margin, and it's otherwise too close to tell if one is within that margin. Signs are counted likewise. A percentage is null where the mean size is within the margin. Agreement between methods doesn't show that they're right.", "quantities": [{"quantity": "the least kick that takes it off, in eV", "methods_and_checks": [{"for": ["none: S from atom 33, with 3 bonds to Mo"], "about": "Molecular dynamics in r²SCAN in VASP, on few k-points, with each threshold found to within 3%. Where surfaces are compared, each has one site, chosen for its few bonds to the host, and beside a foreign atom if any is. It needn't be the easiest site. A group's atoms all get the same velocity, and the threshold for a recoil of just one of them could be quite different. A sample was searched again in other functionals. Three thresholds in r²SCAN were checked against electron-beam damage. A threshold's largest part is the energy to free an atom, which was checked by 24 elements' cohesive energies, without zero-point or spin–orbit terms. In r²SCAN those are a mean of 0.36 eV (6%) off, and the differences between elements 0.51 eV (25%), of which 94% have the right sign. Those differences miss the mark of 20% that was set beforehand. The three thresholds meet theirs, which counts as a pass for a compound's bare sheet, though only one of them is such a sheet."}, {"for": ["16 in the cell, or 11.5 per nm²: SCl from atom 29, with 1 bond to S"], "about": "Molecular dynamics in r²SCAN in VASP, on few k-points, with each threshold found to within 3%. Where surfaces are compared, each has one site, chosen for its few bonds to the host, and beside a foreign atom if any is. It needn't be the easiest site. A group's atoms all get the same velocity, and the threshold for a recoil of just one of them could be quite different. A sample was searched again in other functionals. Three thresholds in r²SCAN were checked against electron-beam damage. A threshold's largest part is the energy to free an atom, which was checked by 24 elements' cohesive energies, without zero-point or spin–orbit terms. In r²SCAN those are a mean of 0.36 eV (6%) off, and the differences between elements 0.51 eV (25%), of which 94% have the right sign. The three thresholds meet the marks that were set beforehand, and those differences miss theirs, of 20%. Neither check has a surface of this sort, so it's unchecked."}], "members": [{"member": "none: S from atom 33, with 3 bonds to Mo", "r²SCAN": 6.35}, {"member": "16 in the cell, or 11.5 per nm²: SCl from atom 29, with 1 bond to S", "note": "Its own record lists doubts.", "r²SCAN": 0.81}]}, {"quantity": "the frozen removal energy, in eV", "methods_and_checks": ["In VASP, on few k-points. The energy to take the kicked atoms far away with every atom frozen, theirs and the slab's, as single points on the r²SCAN structure. The slab and the free atoms are each neutral, and each the lowest that a few starting spins led to. The other methods start from r²SCAN's electronic states, and only rVV10 has long-range dispersion. Nothing relaxes, so it's more than a desorption energy. It can't be measured."], "members": [{"member": "none: S from atom 33, with 3 bonds to Mo", "r²SCAN": 6.03, "r²SCAN+rVV10": 6.25, "PBEsol": 6.65, "RPBE": 5.38, "HSE06": 6.08}, {"member": "16 in the cell, or 11.5 per nm²: SCl from atom 29, with 1 bond to S", "note": "Its own record lists doubts.", "r²SCAN": 0.52, "r²SCAN+rVV10": 0.86, "PBEsol": 0.73, "RPBE": -0.09, "HSE06": 0.46}], "agreement": {"margin": 0.1, "all methods": {"on_each_member's_sign": {"agree": 1, "disagree": 0, "too_close_to_tell": 1}, "on_each_pair's_order": {"agree": 1, "disagree": 0}}, "r²SCAN+rVV10 against r²SCAN": {"on_each_member's_sign": {"agree": 2, "disagree": 0}, "on_each_pair's_order": {"agree": 1, "disagree": 0}, "mean_difference": 0.28, "mean_absolute_difference_as_percent_of_the_mean_size": 8.5, "mean_absolute_difference_in_changes_between_members_as_percent_of_their_mean_size": 2.2}, "PBEsol against r²SCAN": {"on_each_member's_sign": {"agree": 2, "disagree": 0}, "on_each_pair's_order": {"agree": 1, "disagree": 0}, "mean_difference": 0.415, "mean_absolute_difference_as_percent_of_the_mean_size": 12.7, "mean_absolute_difference_in_changes_between_members_as_percent_of_their_mean_size": 7.4}, "RPBE against r²SCAN": {"on_each_member's_sign": {"agree": 1, "disagree": 0, "too_close_to_tell": 1}, "on_each_pair's_order": {"agree": 1, "disagree": 0}, "mean_difference": -0.63, "mean_absolute_difference_as_percent_of_the_mean_size": 19.2, "mean_absolute_difference_in_changes_between_members_as_percent_of_their_mean_size": 0.7}, "HSE06 against r²SCAN": {"on_each_member's_sign": {"agree": 2, "disagree": 0}, "on_each_pair's_order": {"agree": 1, "disagree": 0}, "mean_difference": -0.005, "mean_absolute_difference_as_percent_of_the_mean_size": 1.7, "mean_absolute_difference_in_changes_between_members_as_percent_of_their_mean_size": 2.0}}}]}